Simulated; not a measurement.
{"material": "NbGa₃ on 4H-SiC(0001)", "family": "contacts to silicon carbide", "design": {"semiconductor": "4H-SiC", "face": "(0001)", "contact": "NbGa3"}, "name": "NbGa₃ on 4H-SiC(0001)", "semiconductor": "4H-SiC", "semiconductor_face": "(0001)", "contact": "NbGa3", "contact_structure": "relaxed from COD 8107412", "contact_space_group": "I4/mmm", "spin": "none, so any magnetic order is left out", "terminating_element": null, "segregated_element": null, "method": "Periodic cells of alternating semiconductor and contact, each with two interfaces and its own orientation of the contact, which takes the strain. The learned potential PET-MAD chose each cell's endings and arrangement. Our DFT code then relaxed all but the semiconductor's middle in r²SCAN (PAW, 480 eV). A barrier joins r²SCAN's Fermi level to the bulk's HSE06 band edges through the electrostatic potential in that middle, with spin–orbit coupling in the valence edge. It is the named face's, and the interface energy is the mean of that face's and the opposite one's. The interface energy is against the bulk semiconductor and the strained contact, whose strain energy is the learned potential's, at the chemical potentials given, and against the pure element for any added atoms. A relaxation has settled once its forces are under 0.12 eV/Å and the next step promises under 0.03 eV, or once they are under 0.35 eV/Å and two steps have gained under 0.03 eV.", "check_against_measurements": {"summary": "This method failed its comparison with measurements on such contacts. Against 8 published barriers of cleanly laid or reacted contacts on bare 6H-SiC, it was 0.39 eV off (root mean square), and 0.18 eV too high on average. Seven more, on oxygen-covered 3C-SiC, were 0.71 eV too low. Over all 15, the difference between two contacts was 0.51 eV off, which is worse than the 0.41 eV of predicting none, and had the right sign in only 12 of 23 pairs that differ by 0.2 eV or more. Most compounds, and interface energies, are unchecked. The calculated gaps are 0.11 to 0.14 eV under the measured ones in Hara's thesis (Kyoto University). So these values are this method's, and aren't known to be a real contact's.", "properties": {}}, "notes": ["on this polar face the barrier is rough, as the potential's slope in the semiconductor's middle is followed in a straight line to the face", "every interface is clean and at 0 K; the search lets the outer 3 to 4 Å of each crystal mix, which for a reactive metal can take up most or all of the contact, as that may be only 11 Å thick", "the search is short and can miss the lowest arrangement, and the barriers have no image lowering or band bending", "the k-mesh is shifted to leave out the zone's centre, so states at a band's very edge aren't sampled; a negative barrier means that the Fermi level lies in the band, and its size is rough", "VASP supplied the band edges' small steps from the k-mesh to the true extrema, and the spin–orbit shift", "the search could add or remove outer atoms, so the element that meets the contact needn't be the one that usually ends this face"], "electron_barrier_eV": 0.95, "hole_barrier_eV": 2.19, "hse06_band_gap_eV": 3.14, "interface_energy_J_per_m2": 1.53, "values_are": "means over the cells", "cells_without_a_result": 0, "barrier_standard_error_eV": 0.22, "barrier_standard_error_is": "from these cells' scatter", "chemical_potentials_against_the_elements_eV": {"Si": -0.36, "C": -0.36, "Nb": -0.69, "Ga": -0.23}, "cells": [{"contact_face": "(001)", "contact_strains_percent": [-0.6, -4.4], "area_angstrom2": 41.0, "formula": "C45Ga31Nb9Si45", "electron_barrier_eV": 1.17, "hole_barrier_eV": 1.97, "interface_energy_J_per_m2": 1.39, "rough_electron_barrier_at_the_opposite_face_eV": 1.65, "k_mesh": [6, 4, 1], "largest_force_eV_per_angstrom": 0.133, "relaxation_settled": true, "thickest_mixed_layer_angstrom": 0.0, "contact_atoms": 40, "contact_atoms_over_3.6_angstrom_from_the_semiconductors": 30, "structure_from_the_learned_potential": {"lattice_angstrom": [[0.0, 5.327, 0.0], [-7.689, -2.664, 0.0], [0.049, -0.909, 38.374]], "species": ["Ga", "Ga", "Ga", "Nb", "Nb", "Nb", "Ga", "Ga", "Ga", "Ga", "Ga", "C", "C", "C", "C", "C", "Si", "Si", "Si", "Si", "Si", "C", "C", "C", "C", "C", "Si", "Si", "Si", "Si", "Si", "C", "C", "C", "C", "C", "Si", "Si", "Si", "Si", "Si", "C", "C", "C", "C", "C", "Si", "Si", "Si", "Si", "Si", "C", "C", "C", "C", "C", "Si", "Si", "Si", "Si", "Si", "C", "C", "C", "C", "C", "Si", "Si", "Si", "Si", "Si", "C", "C", "C", "C", "C", "Si", "Si", "Si", "Si", "Si", "C", "C", "C", "C", "C", "Si", "Si", "Si", "Si", "Si", "C", "C", "C", "C", "C", "Si", "Si", "Si", "Si", "Si", "Ga", "Ga", "Ga", "Ga", "Ga", "Nb", "Ga", "Ga", "Ga", "Nb", "Nb", "Ga", "Ga", "Ga", "Ga", "Ga", "Ga", "Ga", "Ga", "Ga", "Nb", "Nb", "Nb", "Ga", "Ga", "Ga", "Ga", "Ga", "Ga"], "cartesian_positions_angstrom": [[-0.805, 1.334, -14.393], [-5.913, 1.218, -14.415], [-3.404, 4.077, -14.321], [-3.349, 1.423, -14.555], [-5.955, -1.455, -14.554], [-0.815, 3.998, -14.576], [-4.648, 2.628, -12.394], [-1.799, 2.772, -12.381], [-6.325, -0.136, -12.321], [-7.468, 2.56, -12.384], [-2.807, 0.159, -12.317], [-4.618, 2.655, -10.378], [-3.054, 0.004, -10.361], [-6.169, -0.002, -10.361], [-1.563, 2.665, -10.374], [-7.674, -2.671, -10.372], [-4.609, -0.894, -9.796], [-1.524, 4.435, -9.765], [-3.085, 1.78, -9.754], [-6.149, 1.774, -9.761], [-0.022, 1.767, -9.779], [-4.613, -0.889, -7.894], [-1.533, 4.436, -7.875], [-3.079, 1.774, -7.871], [-6.15, 1.772, -7.874], [-7.695, -0.891, -7.883], [-3.076, 3.551, -7.246], [-6.151, -1.777, -7.25], [-4.614, 0.883, -7.242], [-1.538, 0.885, -7.241], [-7.688, 0.884, -7.241], [-1.539, 0.888, -5.348], [-6.151, -1.775, -5.353], [-7.689, 0.887, -5.348], [-3.077, 3.552, -5.351], [-4.614, 0.886, -5.349], [-7.69, -0.889, -4.726], [-4.614, -0.888, -4.726], [-6.152, 1.775, -4.727], [-1.538, 4.439, -4.726], [-3.077, 1.776, -4.726], [-7.69, -0.888, -2.836], [-4.614, -0.888, -2.836], [-6.152, 1.776, -2.836], [-1.538, 4.44, -2.836], [-3.076, 1.776, -2.836], [-6.152, 0.0, -2.205], [-3.076, 0.0, -2.205], [-4.614, 2.664, -2.205], [0.0, 0.0, -2.205], [-1.538, 2.664, -2.205], [-6.152, 0.0, -0.312], [-3.076, 0.0, -0.312], [-4.614, 2.664, -0.312], [0.0, 0.0, -0.312], [-1.538, 2.664, -0.312], [-7.69, -0.888, 0.312], [-4.614, -0.888, 0.312], [-6.152, 1.776, 0.312], [-1.538, 4.44, 0.312], [-3.076, 1.776, 0.312], [-7.69, -0.888, 2.199], [-4.614, -0.888, 2.199], [-6.152, 1.776, 2.199], [-1.538, 4.44, 2.199], [-3.076, 1.776, 2.199], [-1.538, 0.888, 2.83], [-6.152, -1.776, 2.83], [-7.69, 0.888, 2.83], [-3.076, 3.552, 2.83], [-4.614, 0.888, 2.83], [-1.538, 0.891, 4.728], [-6.15, -1.775, 4.727], [-7.688, 0.89, 4.728], [-3.075, 3.552, 4.727], [-4.614, 0.888, 4.731], [-7.688, -0.886, 5.344], [-4.613, -0.89, 5.349], [-6.15, 1.778, 5.35], [-1.538, 4.442, 5.344], [-3.077, 1.778, 5.349], [-7.685, -0.884, 7.237], [-1.539, 4.443, 7.236], [-4.613, -0.891, 7.245], [-6.15, 1.782, 7.249], [-3.077, 1.78, 7.247], [-7.695, 2.669, 7.861], [-6.147, 0.004, 7.863], [-1.532, 2.667, 7.857], [-3.078, 0.001, 7.861], [-4.612, 2.665, 7.886], [-6.141, 0.007, 9.76], [-0.022, 5.334, 9.765], [-3.085, -0.002, 9.759], [-1.522, 2.664, 9.758], [-4.61, 2.659, 9.823], [-7.668, -0.882, 10.381], [-1.561, 4.435, 10.38], [-6.184, 1.773, 10.395], [-3.039, 1.764, 10.396], [-4.613, -0.874, 10.417], [-7.338, -0.74, 12.81], [-6.546, 1.934, 12.811], [-2.623, 1.511, 12.795], [-1.852, 4.202, 12.803], [-4.597, -0.854, 12.884], [-0.767, 3.072, 15.054], [-0.757, 0.407, 14.587], [-3.374, 2.963, 14.739], [-5.841, 0.544, 14.804], [-5.92, 3.206, 15.092], [-3.283, 0.303, 15.103], [-7.17, 1.78, 17.197], [-4.602, -0.917, 17.248], [-2.039, 1.716, 17.199], [-7.174, -0.887, 17.228], [-4.602, 1.751, 17.201], [-2.034, 4.381, 17.227], [-0.762, 3.081, 19.388], [-5.887, 3.078, 19.4], [-3.323, 0.418, 19.408], [-3.322, 3.081, 19.455], [-0.761, 0.417, 19.453], [-5.888, 0.415, 19.451], [-2.042, 4.434, 21.652], [-7.168, -0.937, 21.645], [-4.603, 1.747, 21.62], [-2.041, 1.776, 21.635], [-7.168, 1.726, 21.622], [-4.601, -0.923, 21.666]]}, "structure_relaxed_in_r2scan": {"lattice_angstrom": [[0.0, 5.327, 0.0], [-7.689, -2.664, 0.0], [0.042, -0.952, 38.39]], "species": ["Ga", "Ga", "Ga", "Nb", "Nb", "Nb", "Ga", "Ga", "Ga", "Ga", "Ga", "C", "C", "C", "C", "C", "Si", "Si", "Si", "Si", "Si", "C", "C", "C", "C", "C", "Si", "Si", "Si", "Si", "Si", "C", "C", "C", "C", "C", "Si", "Si", "Si", "Si", "Si", "C", "C", "C", "C", "C", "Si", "Si", "Si", "Si", "Si", "C", "C", "C", "C", "C", "Si", "Si", "Si", "Si", "Si", "C", "C", "C", "C", "C", "Si", "Si", "Si", "Si", "Si", "C", "C", "C", "C", "C", "Si", "Si", "Si", "Si", "Si", "C", "C", "C", "C", "C", "Si", "Si", "Si", "Si", "Si", "C", "C", "C", "C", "C", "Si", "Si", "Si", "Si", "Si", "Ga", "Ga", "Ga", "Ga", "Ga", "Nb", "Ga", "Ga", "Ga", "Nb", "Nb", "Ga", "Ga", "Ga", "Ga", "Ga", "Ga", "Ga", "Ga", "Ga", "Nb", "Nb", "Nb", "Ga", "Ga", "Ga", "Ga", "Ga", "Ga"], "cartesian_positions_angstrom": [[-0.837, 1.365, -14.205], [-5.958, 1.284, -14.3], [-3.446, 4.074, -14.275], [-3.387, 1.42, -14.566], [-5.992, -1.386, -14.571], [-0.862, 4.032, -14.561], [-4.666, 2.618, -12.398], [-1.796, 2.877, -12.36], [-6.266, -0.231, -12.296], [-7.482, 2.484, -12.374], [-2.848, 0.244, -12.319], [-4.613, 2.657, -10.384], [-3.052, 0.008, -10.364], [-6.16, 0.005, -10.354], [-1.56, 2.667, -10.378], [-7.675, -2.667, -10.381], [-4.605, -0.894, -9.791], [-1.524, 4.438, -9.765], [-3.081, 1.784, -9.755], [-6.148, 1.784, -9.764], [-0.013, 1.771, -9.781], [-4.605, -0.886, -7.89], [-1.535, 4.44, -7.873], [-3.079, 1.774, -7.868], [-6.148, 1.776, -7.873], [-7.7, -0.887, -7.882], [-3.074, 3.551, -7.244], [-6.151, -1.772, -7.257], [-4.615, 0.886, -7.243], [-1.539, 0.887, -7.241], [-7.687, 0.888, -7.247], [-1.537, 0.888, -5.346], [-6.152, -1.772, -5.358], [-7.689, 0.889, -5.351], [-3.077, 3.552, -5.348], [-4.615, 0.887, -5.347], [-7.688, -0.886, -4.726], [-4.614, -0.888, -4.726], [-6.152, 1.779, -4.728], [-1.538, 4.439, -4.726], [-3.076, 1.775, -4.726], [-7.69, -0.888, -2.836], [-4.614, -0.888, -2.836], [-6.152, 1.776, -2.836], [-1.538, 4.44, -2.836], [-3.076, 1.776, -2.836], [-6.152, 0.0, -2.205], [-3.076, 0.0, -2.205], [-4.614, 2.664, -2.205], [0.0, 0.0, -2.205], [-1.538, 2.664, -2.205], [-6.152, 0.0, -0.312], [-3.076, 0.0, -0.312], [-4.614, 2.664, -0.312], [0.0, 0.0, -0.312], [-1.538, 2.664, -0.312], [-7.69, -0.888, 0.312], [-4.614, -0.888, 0.312], [-6.152, 1.776, 0.312], [-1.538, 4.44, 0.312], [-3.076, 1.776, 0.312], [-7.69, -0.888, 2.199], [-4.614, -0.888, 2.199], [-6.152, 1.776, 2.199], [-1.538, 4.44, 2.199], [-3.076, 1.776, 2.199], [-1.538, 0.888, 2.83], [-6.152, -1.776, 2.83], [-7.69, 0.888, 2.83], [-3.076, 3.552, 2.83], [-4.614, 0.888, 2.83], [-1.539, 0.886, 4.726], [-6.153, -1.775, 4.726], [-7.69, 0.889, 4.726], [-3.079, 3.55, 4.726], [-4.616, 0.888, 4.729], [-7.691, -0.887, 5.344], [-4.616, -0.89, 5.348], [-6.152, 1.778, 5.35], [-1.54, 4.437, 5.344], [-3.077, 1.775, 5.348], [-7.689, -0.888, 7.234], [-1.545, 4.437, 7.233], [-4.62, -0.892, 7.24], [-6.153, 1.783, 7.246], [-3.079, 1.774, 7.242], [-7.702, 2.665, 7.862], [-6.153, 0.003, 7.864], [-1.535, 2.662, 7.86], [-3.083, -0.004, 7.862], [-4.612, 2.663, 7.882], [-6.151, -0.002, 9.756], [-0.022, 5.325, 9.764], [-3.087, -0.005, 9.754], [-1.527, 2.66, 9.758], [-4.612, 2.661, 9.811], [-7.676, -0.892, 10.394], [-1.566, 4.432, 10.387], [-6.178, 1.766, 10.385], [-3.048, 1.763, 10.394], [-4.619, -0.877, 10.419], [-7.426, -0.716, 12.812], [-6.457, 2.006, 12.78], [-2.678, 1.482, 12.786], [-1.842, 4.193, 12.807], [-4.637, -0.856, 12.864], [-0.818, 3.056, 15.068], [-0.799, 0.391, 14.65], [-3.411, 2.988, 14.721], [-5.909, 0.484, 14.756], [-5.952, 3.147, 15.095], [-3.348, 0.328, 15.086], [-7.212, 1.75, 17.207], [-4.65, -0.93, 17.227], [-2.098, 1.717, 17.204], [-7.228, -0.917, 17.222], [-4.654, 1.736, 17.214], [-2.08, 4.38, 17.216], [-0.81, 3.064, 19.433], [-5.936, 3.065, 19.435], [-3.371, 0.402, 19.434], [-3.372, 3.066, 19.453], [-0.809, 0.4, 19.45], [-5.936, 0.401, 19.454], [-2.098, 4.414, 21.68], [-7.214, -0.946, 21.681], [-4.65, 1.732, 21.665], [-2.077, 1.744, 21.676], [-7.23, 1.727, 21.672], [-4.655, -0.933, 21.68]]}}, {"contact_face": "(110)", "contact_strains_percent": [5.8, -0.6], "area_angstrom2": 24.6, "formula": "C24Ga14Nb5Si26", "electron_barrier_eV": 0.73, "hole_barrier_eV": 2.4, "interface_energy_J_per_m2": 1.67, "rough_electron_barrier_at_the_opposite_face_eV": 1.67, "k_mesh": [6, 6, 1], "largest_force_eV_per_angstrom": 0.042, "relaxation_settled": true, "thickest_mixed_layer_angstrom": 0.0, "contact_atoms": 19, "contact_atoms_over_3.6_angstrom_from_the_semiconductors": 11, "structure_from_the_learned_potential": {"lattice_angstrom": [[0.0, 5.327, 0.0], [-4.614, -2.664, 0.0], [0.742, -0.451, 34.446]], "species": ["Ga", "Ga", "Nb", "Ga", "Ga", "Si", "Si", "C", "C", "C", "Si", "Si", "Si", "C", "C", "C", "Si", "Si", "Si", "C", "C", "C", "Si", "Si", "Si", "C", "C", "C", "Si", "Si", "Si", "C", "C", "C", "Si", "Si", "Si", "C", "C", "C", "Si", "Si", "Si", "C", "C", "C", "Si", "Si", "Si", "C", "C", "C", "Si", "Si", "Si", "Nb", "Ga", "Ga", "Ga", "Nb", "Ga", "Ga", "Ga", "Ga", "Nb", "Ga", "Ga", "Ga", "Nb"], "cartesian_positions_angstrom": [[-0.789, 3.106, -12.778], [-3.098, 1.772, -12.781], [-0.79, 0.443, -11.605], [-3.088, -0.909, -11.344], [-3.072, 1.759, -10.006], [-0.346, 2.034, -9.683], [-1.216, 4.178, -9.686], [-3.079, 1.767, -7.899], [-0.01, 1.777, -7.851], [-1.524, 4.44, -7.851], [-3.078, 3.533, -7.284], [-1.556, 0.886, -7.253], [-4.592, 0.891, -7.216], [-1.542, 0.888, -5.352], [-3.077, -1.778, -5.368], [-4.609, 0.889, -5.334], [-4.612, -0.892, -4.727], [-1.542, 4.439, -4.727], [-3.073, 1.78, -4.722], [-4.614, -0.888, -2.836], [-1.538, 4.44, -2.836], [-3.076, 1.776, -2.836], [-3.076, 0.0, -2.205], [0.0, 0.0, -2.205], [-1.538, 2.664, -2.205], [-3.076, 0.0, -0.312], [0.0, 0.0, -0.312], [-1.538, 2.664, -0.312], [-4.614, -0.888, 0.312], [-1.538, 4.44, 0.312], [-3.076, 1.776, 0.312], [-4.614, -0.888, 2.199], [-1.538, 4.44, 2.199], [-3.076, 1.776, 2.199], [-1.538, 0.888, 2.83], [-3.076, -1.776, 2.83], [-4.614, 0.888, 2.83], [-1.538, 0.889, 4.73], [-3.073, -1.774, 4.729], [-4.614, 0.888, 4.73], [-4.612, -0.89, 5.344], [-1.535, 4.442, 5.352], [-3.078, 1.778, 5.344], [-4.612, -0.893, 7.239], [-3.08, 1.782, 7.239], [-1.533, 4.444, 7.258], [-1.536, 2.652, 7.859], [-3.086, 0.01, 7.859], [-4.604, 2.671, 7.881], [-1.537, 2.642, 9.752], [-3.097, 0.016, 9.753], [-4.605, 2.672, 9.815], [-1.55, 4.435, 10.276], [-3.06, 1.77, 10.433], [-4.613, -0.867, 10.437], [-0.012, 5.32, 12.401], [-2.333, 3.967, 12.491], [-2.336, 1.321, 13.365], [-0.017, 2.642, 13.368], [-2.357, 3.989, 15.069], [-0.038, 5.308, 15.064], [-0.044, 2.652, 16.237], [-2.348, 1.321, 16.226], [-2.35, 3.985, 17.683], [-0.048, 5.324, 17.668], [-2.354, 1.322, 18.954], [-0.048, 2.654, 18.978], [-0.044, 5.316, 20.252], [-2.356, 3.991, 20.333]]}, "structure_relaxed_in_r2scan": {"lattice_angstrom": [[0.0, 5.327, 0.0], [-4.614, -2.664, 0.0], [0.753, -0.448, 34.453]], "species": ["Ga", "Ga", "Nb", "Ga", "Ga", "Si", "Si", "C", "C", "C", "Si", "Si", "Si", "C", "C", "C", "Si", "Si", "Si", "C", "C", "C", "Si", "Si", "Si", "C", "C", "C", "Si", "Si", "Si", "C", "C", "C", "Si", "Si", "Si", "C", "C", "C", "Si", "Si", "Si", "C", "C", "C", "Si", "Si", "Si", "C", "C", "C", "Si", "Si", "Si", "Nb", "Ga", "Ga", "Ga", "Nb", "Ga", "Ga", "Ga", "Ga", "Nb", "Ga", "Ga", "Ga", "Nb"], "cartesian_positions_angstrom": [[-0.787, 3.109, -12.748], [-3.098, 1.779, -12.727], [-0.796, 0.451, -11.603], [-3.09, -0.903, -11.339], [-3.085, 1.75, -9.989], [-0.374, 2.041, -9.678], [-1.181, 4.193, -9.679], [-3.077, 1.761, -7.89], [-0.008, 1.774, -7.854], [-1.522, 4.438, -7.85], [-3.076, 3.53, -7.286], [-1.551, 0.884, -7.248], [-4.594, 0.886, -7.214], [-1.54, 0.888, -5.347], [-3.076, -1.777, -5.366], [-4.609, 0.889, -5.33], [-4.611, -0.892, -4.729], [-1.541, 4.439, -4.729], [-3.072, 1.78, -4.725], [-4.614, -0.888, -2.836], [-1.538, 4.44, -2.836], [-3.076, 1.776, -2.836], [-3.076, 0.0, -2.205], [0.0, 0.0, -2.205], [-1.538, 2.664, -2.205], [-3.076, 0.0, -0.312], [0.0, 0.0, -0.312], [-1.538, 2.664, -0.312], [-4.614, -0.888, 0.312], [-1.538, 4.44, 0.312], [-3.076, 1.776, 0.312], [-4.614, -0.888, 2.199], [-1.538, 4.44, 2.199], [-3.076, 1.776, 2.199], [-1.538, 0.888, 2.83], [-3.076, -1.776, 2.83], [-4.614, 0.888, 2.83], [-1.539, 0.889, 4.73], [-3.073, -1.774, 4.728], [-4.614, 0.887, 4.73], [-4.613, -0.891, 5.345], [-1.535, 4.442, 5.353], [-3.078, 1.779, 5.345], [-4.612, -0.892, 7.237], [-3.08, 1.782, 7.237], [-1.536, 4.442, 7.256], [-1.535, 2.65, 7.863], [-3.087, 0.011, 7.864], [-4.606, 2.669, 7.88], [-1.535, 2.644, 9.752], [-3.096, 0.016, 9.752], [-4.608, 2.669, 9.806], [-1.56, 4.432, 10.297], [-3.056, 1.768, 10.451], [-4.614, -0.864, 10.45], [-0.008, 5.319, 12.387], [-2.334, 3.959, 12.489], [-2.384, 1.284, 13.437], [-0.072, 2.616, 13.413], [-2.338, 4.006, 15.052], [-0.018, 5.305, 15.048], [-0.033, 2.66, 16.254], [-2.334, 1.328, 16.252], [-2.335, 3.989, 17.703], [-0.036, 5.334, 17.653], [-2.341, 1.33, 18.981], [-0.035, 2.663, 19.004], [-0.034, 5.319, 20.257], [-2.344, 3.994, 20.353]]}}], "notes_on_the_results": {"notes": ["the chemical potentials given are in the middle of the range that the two crystals allow; the search could add or remove atoms at those, as if from a reservoir, and the interface energy includes what that gained; had the two crystals been their only source, with pure elements left over, the same cells would give about 1.8 J/m², or less if those elements reacted in turn"]}, "run_times": ["structure search with the learned potential PET-MAD, 2 runs (69 to 130 atoms): 325 to 857 s each on 16 vCPUs (AMD EPYC).", "r²SCAN relaxation in our DFT code, 2 runs (69 to 130 atoms): 103 to 459 s each on 16 vCPUs (AMD EPYC, Intel Xeon).", "r²SCAN single point in our DFT code (130 atoms): 399 s on 16 vCPUs (Intel Xeon).", "r²SCAN single point in our DFT code (69 atoms): 36 s on 16 vCPUs (AMD EPYC)."]}